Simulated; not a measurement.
{"material": "amorphous SiO₂/largely crystalline HfO₂ with an oxide layer of 50% Be and 50% Ra", "family": "dipole layers between amorphous silica and largely crystalline hafnia", "design": {"dopant": "Ra", "codopant": "Be", "share": 50}, "added_cations_1e14_per_cm2": {"Be": 3.63, "Ra": 3.63}, "method": "Learned potentials made this structure. NEP89 quenched the two films, and PET-MAD relaxed them, and then, with every mass set to 25 u, melted the middle of the stack at 5000 K, held it at 3200 K for 4.5 ps, cooled it to 1400 K in 9 ps and then to 100 K, and relaxed it. r²SCAN at 500 eV (PAW, Γ point, dipole correction) then relaxed it for up to 12 steps, towards 0.12 eV/Å. Atoms tagged 0 stayed where the potentials put them, and those tagged 2 moved as one body. The undoped stacks' and crystalline oxides' values were calculated beforehand in the DFT code, with the same PAW files. A threshold shift is the vacuum step of a blank, which is the same stack with a layer of HfO₂, less this stack's.", "check_against_measurements": "This method missed its check: for six elements, differences between mean shifts were 0.32 V off, where 0.25 was allowed and predicting no change gives 0.44. That supports a large change's direction, and not its size. The other quantities are unchecked. No measured shift was compared for Be. No measured shift was compared for Ra.", "limits": "There is no silicon channel, gate metal or fixed charge, and the layer was put at the interface by hand. The potentials have no explicit long-range electrostatics. PET-MAD's energies favour large dipoles more than r²SCAN's do, so it probably exaggerates differences between layers. The slab's free faces can set its gap. The melt's height is fixed by an assumed volume for each oxide, which the added thickness mostly repeats.", "note": "This is one small glass. Its step scatters from glass to glass by 0.6 to 1.2 V, depending on the layer, so only the mean of many is a prediction. A state's shares are as the DFT code divides it among the atoms, and another division would give other shares.", "zero_of_the_shifts": "The blank only adds HfO₂ to HfO₂, which should shift nothing, yet its vacuum step lies 0.26 ± 0.05 V from that of the stack with no layer, for an unknown cause. So the zero of these shifts is unsure by about that much, and those from the blank were mostly more negative than the measured ones.", "threshold_shift_of_all_cells_V": {"mean": -0.628, "standard_error": 0.077, "cells": 128, "mean_from_the_stack_with_no_layer": -0.363}, "r2SCAN": {"vacuum_step_hafnia_less_silica_eV": -0.79, "slab_gap_eV": 4.007, "highest_filled_state_shares": {"O": 0.96, "Si": 0.0, "Hf": 0.04, "Be": 0.0, "Ra": 0.0}, "lowest_empty_state_shares": {"O": 0.43, "Si": 0.0, "Hf": 0.55, "Be": 0.01, "Ra": 0.01}, "threshold_shift_V": -0.208, "largest_force_left_eV_per_angstrom": 0.293, "dopants": {"Be": {"effective_coordination_number": 2.96, "oxygen_bond_angstrom": 1.538, "share_of_its_oxygens_on_Si": 0.55, "share_of_its_oxygens_on_Hf": 0.45}, "Ra": {"effective_coordination_number": 7.01, "oxygen_bond_angstrom": 2.904, "share_of_its_oxygens_on_Si": 0.41, "share_of_its_oxygens_on_Hf": 0.76}}, "Si_O_Si_bridges": 42, "oxygens_on_one_Si": 12, "O_O_bonds": 0}, "structure_from_the_learned_potentials": {"cell_angstrom": [10.5, 10.5, 29.0], "elements": "O O Si Si Si Si O Si O O O Si O O O O O O O O Si Si Si Si O O O O O O O Si O O O O O O Si O Si O O O Si Si Si Si O O Si Si Si O O O Si O O O O O O Si Si Si O O O O O O Hf O O O Hf O Hf O O Hf Hf O Hf O O O O Hf O Hf Hf O O O O O O O O O O O O O O O O Hf O O Hf Hf O Hf O O O O Hf Hf Hf O Hf Hf Hf Hf O O O O O O Hf O O O O Hf Hf O O Hf Be Ra O Be O O Ra Be O O O Ra Be O O Ra", "tags": "0100001111100111010100100100001000100110110110111110111110110001001100001121112222212221222111221122212121111112122221121212122112112221121121211111111111111111", "positions_angstrom": [[1.488, 1.186, 7.079], [3.923, 1.428, 10.205], [5.208, 3.607, 6.423], [2.001, 6.512, 8.644], [0.108, 1.765, 7.773], [2.524, 10.424, 6.853], [10.325, 3.848, 11.471], [8.611, 1.091, 11.858], [4.057, 2.762, 12.652], [2.537, 0.671, 12.34], [8.169, 2.45, 11.128], [10.142, 4.735, 8.073], [2.964, 9.984, 8.372], [9.632, 8.325, 10.521], [4.684, 9.466, 10.207], [7.848, 0.795, 13.248], [0.076, 7.246, 5.279], [1.819, 8.002, 15.807], [6.92, 10.474, 6.292], [5.981, 9.342, 12.556], [5.449, 0.636, 6.625], [6.545, 5.991, 6.565], [4.295, 4.339, 13.16], [3.738, 6.014, 6.288], [5.057, 3.62, 8.039], [6.62, 3.908, 10.064], [7.717, 6.801, 5.809], [5.443, 2.107, 5.946], [2.614, 6.814, 5.455], [1.752, 9.341, 5.921], [2.446, 6.879, 10.164], [5.653, 4.68, 9.103], [9.348, 0.839, 7.264], [1.266, 7.563, 7.648], [6.965, 8.113, 10.468], [9.539, 5.99, 7.253], [3.376, 6.123, 7.873], [4.644, 7.359, 11.656], [10.319, 7.976, 11.986], [9.103, 8.836, 6.394], [5.605, 8.608, 11.208], [0.188, 1.865, 9.404], [10.342, 3.314, 7.293], [10.261, 1.312, 11.943], [8.137, 3.949, 10.541], [9.23, 7.217, 6.209], [3.199, 1.895, 11.554], [8.868, 7.835, 14.644], [4.505, 5.256, 10.057], [9.061, 4.41, 9.275], [0.386, 2.455, 10.911], [4.172, 0.146, 9.25], [3.679, 6.224, 11.018], [0.121, 6.416, 12.109], [1.197, 8.834, 12.27], [9.86, 6.62, 15.167], [1.942, 9.93, 13.212], [7.96, 9.428, 8.489], [1.953, 2.789, 11.114], [8.213, 10.433, 10.839], [6.523, 4.466, 5.997], [3.907, 4.44, 5.86], [3.986, 0.092, 6.106], [8.229, 9.044, 10.044], [1.427, 7.761, 6.031], [8.323, 10.082, 7.062], [3.731, 4.565, 14.691], [3.249, 5.303, 12.304], [5.176, 6.732, 6.098], [1.083, 5.178, 8.684], [6.45, 5.825, 8.215], [5.37, 0.556, 8.245], [7.446, 1.263, 19.59], [5.3, 2.337, 15.406], [7.533, 4.22, 21.898], [2.568, 7.809, 19.246], [4.914, 10.015, 18.489], [1.191, 2.785, 18.835], [7.533, 8.001, 23.277], [0.538, 6.754, 21.696], [4.033, 4.226, 21.908], [5.784, 5.336, 22.182], [4.031, 8.004, 23.283], [3.03, 4.853, 19.895], [5.783, 0.092, 22.19], [0.533, 4.225, 21.908], [9.283, 1.455, 23.67], [5.791, 4.829, 13.03], [2.282, 1.46, 23.677], [4.033, 2.756, 23.301], [5.783, 1.457, 23.668], [2.092, 1.423, 17.748], [4.013, 3.066, 20.073], [5.688, 0.239, 20.163], [2.283, 9.152, 23.714], [2.283, 3.904, 23.721], [0.925, 10.484, 14.337], [7.907, 5.941, 17.716], [9.279, 3.9, 23.719], [0.536, 9.479, 21.898], [4.025, 1.507, 21.714], [5.274, 8.13, 18.619], [2.282, 6.71, 23.661], [8.04, 4.211, 14.338], [7.532, 1.502, 21.712], [8.955, 0.121, 20.007], [3.595, 5.983, 17.452], [9.062, 4.987, 19.929], [9.705, 3.888, 16.502], [1.798, 6.99, 17.489], [7.442, 7.096, 14.866], [4.021, 6.755, 21.697], [7.145, 4.521, 18.971], [0.535, 8.002, 23.282], [5.785, 9.148, 23.709], [2.283, 0.098, 22.195], [7.533, 9.475, 21.891], [5.941, 2.984, 19.886], [0.444, 5.736, 17.952], [4.031, 9.479, 21.898], [4.149, 0.69, 15.093], [0.533, 2.755, 23.302], [4.36, 3.668, 16.462], [9.284, 6.705, 23.649], [10.179, 4.004, 18.515], [9.283, 5.336, 22.181], [2.283, 5.342, 22.186], [4.145, 6.551, 19.396], [0.694, 8.797, 18.052], [5.786, 3.902, 23.72], [8.346, 2.819, 18.618], [5.914, 10.336, 14.863], [5.781, 6.708, 23.648], [0.535, 1.507, 21.715], [7.533, 2.753, 23.298], [3.862, 2.542, 18.177], [6.648, 0.342, 17.889], [9.282, 9.145, 23.707], [2.665, 0.005, 19.228], [8.448, 5.386, 15.872], [9.284, 0.092, 22.191], [5.81, 5.601, 20.035], [7.531, 6.748, 21.694], [0.488, 9.512, 16.055], [1.856, 9.172, 19.044], [8.664, 7.997, 19.31], [3.323, 9.584, 14.016], [9.792, 5.24, 11.783], [0.443, 0.8, 16.881], [3.718, 10.413, 16.842], [0.904, 3.53, 14.343], [6.64, 10.304, 13.486], [2.715, 2.223, 15.89], [9.22, 8.37, 13.153], [6.088, 4.198, 17.239], [7.881, 1.583, 15.861], [7.31, 4.694, 13.082], [8.208, 5.056, 11.772], [9.083, 9.094, 15.679], [4.82, 7.513, 14.841]]}, "structure_after_r2SCAN": {"cell_angstrom": [10.5, 10.5, 29.0], "elements": "O O Si Si Si Si O Si O O O Si O O O O O O O O Si Si Si Si O O O O O O O Si O O O O O O Si O Si O O O Si Si Si Si O O Si Si Si O O O Si O O O O O O Si Si Si O O O O O O Hf O O O Hf O Hf O O Hf Hf O Hf O O O O Hf O Hf Hf O O O O O O O O O O O O O O O O Hf O O Hf Hf O Hf O O O O Hf Hf Hf O Hf Hf Hf Hf O O O O O O Hf O O O O Hf Hf O O Hf Be Ra O Be O O Ra Be O O O Ra Be O O Ra", "tags": "0100001111100111010100100100001000100110110110111110111110110001001100001121112222212221222111221122212121111112122221121212122112112221121121211111111111111111", "positions_angstrom": [[1.488, 1.186, 7.079], [3.865, 1.479, 10.128], [5.208, 3.607, 6.423], [2.001, 6.512, 8.644], [0.108, 1.765, 7.773], [2.524, 10.424, 6.853], [10.19, 3.855, 11.308], [8.602, 1.079, 11.836], [4.029, 2.704, 12.634], [2.42, 0.594, 12.068], [8.058, 2.441, 11.188], [10.142, 4.735, 8.073], [2.964, 9.984, 8.372], [9.631, 8.288, 10.557], [4.694, 9.511, 10.248], [7.895, 0.705, 13.224], [0.076, 7.246, 5.279], [1.995, 7.951, 15.681], [6.92, 10.474, 6.292], [6.021, 9.283, 12.565], [5.449, 0.636, 6.625], [6.545, 5.991, 6.565], [4.347, 4.281, 13.105], [3.738, 6.014, 6.288], [5.057, 3.62, 8.039], [6.64, 3.91, 10.04], [7.717, 6.801, 5.809], [5.443, 2.107, 5.946], [2.614, 6.814, 5.455], [1.752, 9.341, 5.921], [2.439, 6.872, 10.167], [5.653, 4.68, 9.103], [9.348, 0.839, 7.264], [1.266, 7.563, 7.648], [6.963, 8.111, 10.44], [9.539, 5.99, 7.253], [3.376, 6.123, 7.873], [4.643, 7.354, 11.621], [10.329, 7.951, 12.026], [9.103, 8.836, 6.394], [5.618, 8.603, 11.2], [0.214, 1.851, 9.397], [10.342, 3.314, 7.293], [10.232, 1.334, 11.905], [8.168, 3.921, 10.528], [9.23, 7.217, 6.209], [3.14, 1.897, 11.501], [8.947, 7.755, 14.711], [4.489, 5.243, 10.044], [9.007, 4.403, 9.201], [0.372, 2.465, 10.902], [4.172, 0.146, 9.25], [3.677, 6.21, 11.011], [0.134, 6.368, 12.13], [1.244, 8.751, 12.289], [9.882, 6.47, 15.074], [1.937, 9.978, 13.138], [7.96, 9.428, 8.489], [1.912, 2.875, 11.168], [8.235, 10.434, 10.788], [6.523, 4.466, 5.997], [3.907, 4.44, 5.86], [3.986, 0.092, 6.106], [8.244, 9.026, 10.037], [1.427, 7.761, 6.031], [8.323, 10.082, 7.062], [3.919, 4.575, 14.663], [3.267, 5.282, 12.306], [5.176, 6.732, 6.098], [1.083, 5.178, 8.684], [6.45, 5.825, 8.215], [5.37, 0.556, 8.245], [7.788, 1.354, 19.499], [5.583, 2.315, 15.332], [7.875, 4.356, 21.807], [3.01, 8.009, 19.183], [5.305, 10.098, 18.417], [1.434, 2.935, 18.628], [7.876, 8.137, 23.186], [0.88, 6.89, 21.604], [4.375, 4.362, 21.816], [6.126, 5.472, 22.09], [4.374, 8.14, 23.192], [3.38, 4.989, 19.794], [6.126, 0.228, 22.098], [0.876, 4.361, 21.816], [9.625, 1.591, 23.579], [5.822, 4.76, 12.864], [2.624, 1.596, 23.586], [4.375, 2.892, 23.21], [6.126, 1.593, 23.576], [2.337, 1.487, 17.679], [4.324, 3.182, 19.986], [5.986, 0.402, 20.076], [2.626, 9.288, 23.623], [2.625, 4.04, 23.629], [0.877, 10.435, 14.25], [8.285, 5.992, 17.753], [9.622, 4.036, 23.628], [0.878, 9.615, 21.806], [4.368, 1.643, 21.623], [5.767, 8.254, 18.677], [2.624, 6.846, 23.57], [8.058, 4.181, 14.232], [7.874, 1.638, 21.621], [9.294, 0.242, 19.938], [3.99, 6.203, 17.374], [9.44, 5.115, 19.873], [9.784, 3.958, 16.391], [2.168, 7.127, 17.444], [7.484, 7.09, 14.972], [4.363, 6.891, 21.606], [7.535, 4.636, 19.012], [0.877, 8.138, 23.191], [6.128, 9.284, 23.618], [2.626, 0.234, 22.104], [7.876, 9.611, 21.8], [6.242, 3.115, 19.784], [0.903, 5.731, 17.65], [4.374, 9.615, 21.806], [4.342, 0.71, 15.104], [0.875, 2.891, 23.211], [4.7, 3.658, 16.365], [9.627, 6.841, 23.558], [10.442, 4.15, 18.33], [9.625, 5.472, 22.09], [2.625, 5.478, 22.095], [4.526, 6.717, 19.308], [1.054, 8.837, 18.014], [6.128, 4.038, 23.629], [8.661, 2.928, 18.597], [6.032, 10.226, 14.883], [6.124, 6.844, 23.557], [0.877, 1.643, 21.624], [7.875, 2.889, 23.207], [4.178, 2.639, 18.097], [7.019, 0.393, 17.822], [9.624, 9.281, 23.616], [2.856, 0.186, 19.281], [8.299, 5.281, 15.868], [9.627, 0.228, 22.099], [6.157, 5.716, 19.976], [7.874, 6.885, 21.602], [0.682, 9.498, 16.008], [2.186, 9.311, 19.02], [8.924, 8.124, 19.221], [3.345, 9.786, 13.953], [9.75, 5.264, 11.679], [0.711, 0.762, 16.859], [3.953, 10.427, 16.875], [1.028, 4.581, 14.34], [6.717, 10.228, 13.507], [3.017, 2.234, 15.856], [9.238, 8.324, 13.205], [6.501, 4.332, 17.018], [8.249, 1.607, 15.721], [7.33, 4.651, 12.994], [8.191, 5.108, 11.701], [9.283, 8.963, 15.777], [4.862, 7.574, 14.603]]}, "run_times": ["melt and quench of 2 cells with the learned potential PET-MAD, 64 runs (160 atoms): 2,158 to 6,108 s each on 4 vCPUs (AMD EPYC, Intel Xeon).", "r²SCAN relaxation, 128 runs (160 atoms): 242 to 1,417 s each on 16 vCPUs (AMD EPYC, Intel Xeon).", "HSE06 single point, 4 runs (160 atoms): 644 to 973 s each on 16 vCPUs (AMD EPYC, Intel Xeon)."]}